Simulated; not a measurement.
{"formula": "In2Rh3O8", "space_group": "C2/m", "property": "plasma frequency and Fermi velocity", "method": {"name": "r²SCAN", "program": "The DFT code and BoltzTraP2 26.3.1", "known_error": "In our tests on 28 metals, its plasma frequencies missed the measured ones by 13% in the median and were mostly too high, most of all in the magnets Fe and FeSn, at 1.7 and 2.6 times the measured."}, "notes": ["BoltzTraP2 interpolated the bands from 1025 irreducible k-points. The sums over the Fermi surface are at 300 K, without spin–orbit coupling. The plasma frequency is Drude's, unscreened. All electrons are taken to have one mean free path λ, which isn't calculated. Correlations that make electrons heavier are left out.", "These are the figures of the magnetic order that is given, and can change much with that order.", "The remaining notes are on the crystal's structure and ground state.", "Without a U, r²SCAN can turn an insulating oxide or halide with moments into a metal.", "r²SCAN can give a metal moments that are too large, or that the real one lacks, and can choose the wrong order."], "values": {"plasma_frequency_eV": 0.74, "rms_fermi_velocity_1e5_m_per_s": 0.87, "resistivity_times_mean_free_path_1e-16_ohm_m2": 85.6, "lowest_plasma_frequency_eV": 0.59, "highest_plasma_frequency_eV": 0.93, "resistivity_times_mean_free_path_along_best_axis_1e-16_ohm_m2": 54.3, "resistivity_times_mean_free_path_along_worst_axis_1e-16_ohm_m2": 122, "spin_polarisation_of_current_percent": -100}, "structure": {"cell": {"a": 10.692, "b": 6.047, "c": 5.06, "beta": 109.23}, "sites": [["In", "4i", 0.2795, 0, 0.8452], ["Rh", "2a", 0, 0, 0], ["Rh", "4h", 0, 0.2538, 0.5], ["O", "4i", 0.1065, 0, 0.4183], ["O", "4i", 0.3935, 0, 0.575], ["O", "8j", 0.1199, 0.2233, 0.9001]], "relaxed_in": "r²SCAN", "starting_structure": "a calculated one from the Alexandria database"}, "ground_state": {"method": "r²SCAN", "program": "dft", "energy_above_hull_meV_per_atom": 50, "magnetic_order": "ferromagnetic"}, "notes_on_the_results": {"notes": ["The plasma frequency is 0.93 eV at 24° from the normal to the ab plane, 0.64 along b and 0.59 at 2° from [10−1], with a root mean square of 0.74.", "The resistivity times λ is 54.3 × 10⁻¹⁶ Ω m² at 21° from the normal to the ab plane, 118 along [10−1] and 122 along b, with a harmonic mean of 85.6.", "The mean plasma frequency is 0.02 eV for the majority spin and 0.74 eV for the minority spin, which add in squares. In these sums the two spins have 0.00 and 0.33 states per eV and atom. With one relaxation time, the current's spin polarisation is 100%, in favour of the minority spin."]}, "run_times": {"this_property": ["r²SCAN single point with band energies, 6 runs (13 atoms, 576 k-points, spin-polarised): from 24 s (bands at 150 k-points) to 36 s (bands at 320 k-points) on 16 vCPUs (AMD EPYC), summing to 3.1 min.", "BoltzTraP2, band interpolation and Boltzmann transport, 3 runs (13 atoms, 7 bands): from 4 s (150 irreducible k-points) to 7 s (1,025 irreducible k-points) on 4 vCPUs (Intel Xeon), summing to 15 s.", "Together these used 50 vCPU-minutes."]}}